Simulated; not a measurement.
{"formula": "Ca2NpS4", "space_group": "Pbam", "property": "relaxed structure and formation energy", "method": {"name": "r²SCAN", "program": "dft", "known_error": "On compounds of Pa to Cm in our tests, with or without rVV10, it missed over 50 measured formation enthalpies by 0.07 to 0.08 eV per atom and 147 volumes by 2.2% on average."}, "notes": ["A learned potential took the relaxation's first steps, and DFT finished it. No distortion of lower symmetry was looked for, except any that an order of spins or orbitals brings, so the crystal may be unstable against one.", "The values with spin–orbit coupling rest on a further run, with no atom moved and the spins started along c. All the others leave it out. With Pa to Cm we haven't tested the coupling's effect on the formation energy against measurement, and it can differ much between functionals and between programs.", "The hull is built from a list of measured and predicted phases of these elements, in the same method. Most of those were relaxed by a learned potential and then loosely by DFT, which in a few left the potential's cell as it was.", "In our tests the cohesive energies of Th to Cm missed by up to 1 eV per atom.", "A label such as S1 counts that element's sites, in the structure's order.", "The formation energy is relative to fcc Ca, α-Np and orthorhombic S₈.", "Our list of phases has no other structure of this formula, so none was compared.", "A partly filled 5f shell has several states in r²SCAN, and a calculation can end in one that is up to 0.1 eV per atom above the lowest, with another gap and another ranking of the magnetic orders.", "The moments on neptunium are the spins alone, without the orbital moment, which opposes the spin and is usually as large or larger. The real moments on neptunium, and their order, may be quite different, or they may vanish.", "Neptunium has no stable isotope, so this crystal is radioactive.", "r²SCAN can choose the wrong magnetic order, or give one to a crystal that really has none."], "caution": "Some of these results are doubtful; see the notes after them.", "values": {"formation_energy_eV_per_atom": -2.162, "energy_above_hull_meV_per_atom": 53, "cohesive_energy_eV_per_atom": 5.07, "band_gap_eV": 0.79, "gap_is_direct": true, "least_direct_gap_eV": 0.79, "density_g_per_cm3": 4.33, "volume_Å3_per_atom": 24.4, "magnetic_order": "ferromagnetic", "kind_of_order_is_decided_in_this_method": false, "net_moment_μB_per_formula_unit": 3.0, "formation_energy_with_spin_orbit_eV_per_atom": -2.185, "band_gap_with_spin_orbit_eV": 1.06, "dimensions_of_bonding": 3, "is_polar": false, "nearest_neighbours_Å": {"Np–S": 2.66, "Ca–S": 2.85}, "neighbours": {"Ca": "7 S (6 at 2.85 to 2.97 and 1 at 3.44 Å)", "Np": "6 S (2 at 2.66 and 4 at 2.73 Å) [NpS₆ octahedron, angles 84 to 96°]", "S1": "2 Np at 2.73 Å and 3 Ca (1 at 2.91, 1 at 2.97 and 1 at 3.44 Å)", "S2": "1 Np at 2.66 Å and 4 Ca (2 at 2.85 and 2 at 2.86 Å)"}, "shortest_distances_of_other_pairs_Å": {"Ca–Ca": 3.86}, "lowest_mixture_of_other_formulas": [{"formula": "CaS", "space_group": "Fm-3m", "share_of_atoms": 0.571, "formation_energy_eV_per_atom": -2.461, "structure_is_from": "the Materials Project"}, {"formula": "Np3S5", "space_group": "Pnma", "share_of_atoms": 0.286, "formation_energy_eV_per_atom": -2.105, "structure_is_from": "the Materials Project"}, {"formula": "NpS3", "space_group": "P2_1/m", "share_of_atoms": 0.143, "formation_energy_eV_per_atom": -1.451, "structure_is_by_analogy": true}], "energy_above_that_mixture_meV_per_atom": 53}, "structure": {"cell": {"a": 7.033, "b": 11.957, "c": 4.062}, "sites": [["Ca", "4g", 0.0874, 0.3164, 0], ["Np", "2b", 0, 0, 0.5], ["S", "4g", 0.2476, 0.045, 0], ["S", "4h", 0.13, 0.7912, 0.5]], "relaxed_in": "r²SCAN", "before_relaxation": {"source": "a calculated one from the Alexandria database", "space_group": "Pbam", "cell": {"a": 7.037, "b": 11.879, "c": 4.08}, "sites": [["Ca", "4g", 0.0859, 0.3161, 0], ["Np", "2b", 0, 0, 0.5], ["S", "4g", 0.2429, 0.0438, 0], ["S", "4h", 0.1338, 0.7908, 0.5]]}}, "notes_on_the_results": {"notes": ["Through its 7 S, Ca shares faces with 2 Ca, edges with 3 Ca and 4 Np, and corners with 6 Ca and 2 Np. Through its 6 S, Np shares edges with 8 Ca and 2 Np, and corners with 4 Ca.", "The magnetic order is undecided, since the lowest states are too close to rank with confidence.", "The gap depends on the order: in r²SCAN and on the same k-points, another state, with opposed spins and no net moment, has a gap that is 0.12 eV wider.", "The band gap is direct, at the zone-boundary point k = (0, 0, 0.5). Both edges of the gap belong to the majority spin. r²SCAN puts the filled 5f levels of neptunium too high and the empty ones too low, so the real gap may be much wider than r²SCAN's. Here k is in the reciprocal axes of the conventional cell."]}, "run_times": {"relaxation_and_ground_state": ["The learned potential PET-OMat, first guess at the structure, which DFT may not use (14 atoms): 10 s on 4 vCPUs (AMD EPYC).", "r²SCAN single point, 9 runs: from 27 s (14 atoms, 36 k-points, light settings) to 3.1 min (28 atoms, 18 k-points, spin-polarised, light settings) on 4 vCPUs (Intel Xeon), summing to 12 min.", "r²SCAN single point, 10 runs (spin-polarised): from 20 s (28 atoms, 24 k-points, light settings) to 2.1 min (56 atoms, 16 k-points, light settings) on 16 vCPUs (Intel Xeon), summing to 9.0 min.", "r²SCAN relaxation (14 atoms, 60 k-points, spin-polarised, 7 steps): 1.8 min on 16 vCPUs (Intel Xeon).", "r²SCAN single point with band energies, 4 runs (14 atoms, spin-polarised): from 35 s (36 k-points, bands at 17 k-points) to 77 s (112 k-points, bands at 96 k-points) on 16 vCPUs (Intel Xeon), summing to 3.4 min.", "r²SCAN+SOC single point with band energies, 2 runs (14 atoms, 36 k-points): 3.5 min (bands at 17 k-points) and 11 min (with a search for the band edges over many further k-points) on 16 vCPUs (Intel Xeon).", "Together these used 8.4 vCPU-hours."]}}